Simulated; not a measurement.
{"formula": "VP2O6", "space_group": "C2/c", "property": "magnetic ordering temperature, exchange couplings and magnons", "method": {"name": "r²SCAN+U (U = 1 eV on V) fit to collinear orders' energies, with a classical Monte Carlo", "program": "The DFT code and UppASD 6.0.2", "known_error": "On oxides and fluorides with a U it was mostly too low, and came within a quarter of the measured ordering temperature for 7 of 9 in our first test but only 1 of 11 in a second, where it gave 0.1 to 2 times the measured one, and it was far too high for a ferromagnetic iodide."}, "notes": ["The couplings are from the energies of collinear orders, with the relaxed crystal held. 15 runs were made, in cells of up to 36 atoms. The k-meshes have 24 to 45 points.", "The magnons are from linear spin-wave theory without anisotropy.", "The Curie–Weiss temperature is much rougher than an ordering temperature, and can have the wrong sign where couplings compete.", "A coupling's neighbours are the number of such pairs that an atom of its first site has, on average.", "With the same couplings, quantum spins S would have mean-field and Curie–Weiss temperatures (S + 1)/S times as large as these classical ones.", "With a U the couplings and magnons may still be too strong. Classical spins order too low, which can hide that in the temperature.", "The remaining notes are on the crystal's structure and ground state.", "In our tests on oxides, the gap in r²SCAN with a U missed measured ones by 0.5 eV on average, and was about as often too wide as too narrow.", "r²SCAN+U can choose the wrong magnetic order, or give one to a crystal that really has none."], "caution": "Some of these results are doubtful; see the notes after them.", "structure": {"cell": {"a": 9.903, "b": 8.915, "c": 4.987, "beta": 107.14}, "sites": [["V", "4e", 0, 0.1018, 0.25], ["P", "8f", 0.21, 0.4094, 0.2341], ["O", "8f", 0.1314, 0.0757, 0.6728], ["O", "8f", 0.1481, 0.2576, 0.1941], ["O", "8f", 0.1476, 0.4973, 0.4519]], "relaxed_in": "r²SCAN+U (U = 1 eV on V)", "starting_structure": "a calculated one from the Alexandria database"}, "values": {"neel_temperature_K": 27, "mean_field_temperature_K": 268, "curie_weiss_temperature_K": -267, "model_keeps_the_order": true, "magnon_bandwidth_meV": 46, "fastest_magnon_speed_km_per_s": 17, "slowest_magnon_speed_km_per_s": 2.3, "mean_spins_with_what_they_induce_μB": {"V": 3.0}, "chief_couplings": [{"pair": "V–V", "distance_Å": 3.08, "neighbours": 2, "spins": "opposed", "J_meV": -34.7}, {"pair": "V–V", "distance_Å": 4.99, "neighbours": 2, "spins": "parallel", "J_meV": -0.24}, {"pair": "V–V", "distance_Å": 5.52, "neighbours": 2, "spins": "parallel", "J_meV": 0.31}, {"pair": "V–V", "distance_Å": 6.66, "neighbours": 4, "spins": "opposed", "J_meV": 0.06}]}, "ground_state": {"method": "r²SCAN+U", "program": "dft", "energy_above_hull_meV_per_atom": 16, "magnetic_order": "antiferromagnetic"}, "notes_on_the_results": {"notes": ["They are fitted to E = −Σ J e·e over pairs of unit vectors, so a positive J favours parallel spins. There are 6 couplings, out to 7.4 Å, which take in those of longer bonds. Of the couplings, 2 are too small to tell from none, and taken as none. The fit misses the energies by 0.07 meV per spin, where those energies span 70 meV per spin.", "All of one atom's couplings add up to: V +69.2 meV. In such a sum each counts as positive where it favours this order. In the model, parallel spins lie 69 meV per spin above this order, with the structure held.", "In the model this order is stable against every small turn, so no spiral, canting or other order lies lower.", "In one direction its order has next to no stiffness, since its layers or chains are hardly coupled or since couplings cancel, and a lone layer or chain of such spins never quite orders. So the Monte Carlo's figure is only an estimate: the temperature at which the order spreads across the finite sample that was simulated, or across one of its layers. Whether and where the real crystal orders would depend on its anisotropy and on quantum fluctuations, which are left out.", "The remaining notes are on the crystal's structure and ground state.", "Learned potentials relaxed some other structures of this formula and put them higher, and DFT didn't calculate them, so one may still be lower."]}, "run_times": {"this_property": ["r²SCAN+U single point, 13 runs (36 atoms, spin-polarised): from 11 s (24 k-points) to 19 s (30 k-points) on 16 vCPUs (AMD EPYC), summing to 3.0 min.", "r²SCAN+U single point, 2 runs (18 atoms, 45 k-points, spin-polarised): 16 to 22 s each on 4 vCPUs (AMD EPYC).", "UppASD, classical Heisenberg Monte Carlo temperature scan with the model's ground state and spin waves (4 spins and 20 couplings per cell, supercells of some thousands of spins): 22 s on 16 vCPUs (AMD EPYC).", "Together these used 56 vCPU-minutes."]}}